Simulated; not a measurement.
{"formula": "Ba8P4OF2", "space_group": "I4/mmm", "property": "electric field gradients and quadrupole couplings", "method": {"name": "r²SCAN+rVV10", "program": "dft", "known_error": "In our tests on 74 crystals, 83 quadrupole couplings of various elements lay typically 10% from the measured ones, and within 25% four times in five, though small ones can be far off."}, "notes": ["The gradients are for atoms at rest. Vzz is the tensor's principal value of largest size. A coupling is the size of eQVzz/h, for the isotope's tabulated quadrupole moment Q (Stone, IAEA, INDC(NDS)-0833, 2021). A site's number counts its element's sites in the structure's order."], "caution": "The crystal's structure or ground state is in some doubt; see the notes after the results.", "structure": {"cell": {"a": 5.038, "c": 35.313}, "sites": [["Ba", "4c", 0, 0.5, 0], ["Ba", "4d", 0, 0.5, 0.25], ["Ba", "4e", 0, 0, 0.0861], ["Ba", "4e", 0, 0, 0.3457], ["P", "4e", 0, 0, 0.1788], ["P", "4e", 0, 0, 0.4352], ["O", "2a", 0, 0, 0], ["F", "4e", 0, 0, 0.2733]], "relaxed_in": "r²SCAN+rVV10", "starting_structure": "a calculated one from the Open Quantum Materials Database"}, "values": {"sites": {"Ba1": {"Vzz_1e21_V_per_m2": -23.4, "asymmetry": 0.1, "isotope": "137Ba", "quadrupole_coupling_size_MHz": 134, "highest_NQR_line_MHz": 67.0}, "Ba2": {"Vzz_1e21_V_per_m2": -2.99, "asymmetry": 0.0, "isotope": "137Ba", "quadrupole_coupling_size_MHz": 17.1, "highest_NQR_line_MHz": 8.53}, "Ba3": {"Vzz_1e21_V_per_m2": -5.09, "asymmetry": 0.0, "isotope": "137Ba", "quadrupole_coupling_size_MHz": 29.0, "highest_NQR_line_MHz": 14.5}, "Ba4": {"Vzz_1e21_V_per_m2": -14.3, "asymmetry": 0.0, "isotope": "137Ba", "quadrupole_coupling_size_MHz": 81.9, "highest_NQR_line_MHz": 40.9}, "P1": {"Vzz_1e21_V_per_m2": -2.63, "asymmetry": 0.0}, "P2": {"Vzz_1e21_V_per_m2": -3.32, "asymmetry": 0.0}, "O": {"Vzz_1e21_V_per_m2": 6.24, "asymmetry": 0.0, "Vzz_axis": "along c", "isotope": "17O", "quadrupole_coupling_size_MHz": 3.86, "highest_NQR_line_MHz": 1.16}, "F": {"Vzz_1e21_V_per_m2": -2.3, "asymmetry": 0.0}}}, "ground_state": {"method": "r²SCAN+rVV10", "program": "dft", "energy_above_hull_meV_per_atom": 53, "magnetic_order": "none"}, "notes_on_the_results": {"notes": ["By Löwdin's projections, O's p orbital along the axis of Vzz holds 1.60 electrons, and the two across it 1.69 each on average. These counts move charge from anions to cations, so they compare only between sites with like neighbours, and to about 0.03 electron. In our tests an imbalance of under 0.2 electron followed the gradient poorly.", "The remaining notes are on the crystal's structure and ground state.", "At its size, the gap in r²SCAN+rVV10 is typically 20 to 40% too narrow, by our tests, and can be under half the real one."]}, "run_times": {"this_property": ["r²SCAN+rVV10 single point with electric field gradients (15 atoms, 128 k-points): 39 s on 4 vCPUs (AMD EPYC).", "r²SCAN+rVV10 single point (15 atoms, 128 k-points): 41 s on 4 vCPUs (AMD EPYC).", "Together these used 5.3 vCPU-minutes."]}}